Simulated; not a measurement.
{"formula": "CuSbF7", "space_group": "Imma", "property": "relaxed structure and formation energy", "method": {"name": "r²SCAN+U (U = 3 eV on Cu)", "program": "dft", "known_error": "On oxides, oxysalts and halides of mono- and divalent Cu in our tests, each left out of the fit of its elements' energies, it missed measured formation enthalpies by 0.02 eV per atom on average. Its competing phases and elements may have used one too. Put on one zero, their energies agreed within 0.13 meV per atom in nine of ten, but about one magnetic run in fifty ended in another state."}, "notes": ["A learned potential took the relaxation's first steps, and DFT finished it. No distortion of lower symmetry was looked for, except any that an order of spins or orbitals brings, so the crystal may be unstable against one.", "The values with spin–orbit coupling rest on a further run, with no atom moved and the spins started along c. All the others leave it out.", "The hull is built from a list of measured and predicted phases of these elements, in the same method. Most of those were relaxed by a learned potential and then loosely by DFT, which in a few left the potential's cell as it was.", "The energies of the metals with a U, and of O₂, F₂ and Cl₂, each have a shift that is fitted to measured formation enthalpies.", "A label such as F1 counts that element's sites, in the structure's order.", "The formation energy is relative to Cu's fitted energy, rhombohedral Sb and F₂'s fitted energy.", "Our list of phases has no other structure of this formula, so none was compared.", "In our tests on five chlorides and bromides, the gap in r²SCAN with a U was up to 1.5 eV too narrow. We have tested no fluoride, whose gap may be several eV too narrow.", "r²SCAN+U can choose the wrong magnetic order, or give one to a crystal that really has none."], "caution": "Some of these results are doubtful; see the notes after them.", "structure": {"cell": {"a": 7.037, "b": 11.252, "c": 7.114}, "sites": [["Cu", "4c", 0.25, 0.25, 0.25], ["Sb", "4a", 0, 0, 0], ["F", "4e", 0, 0.25, 0.3304], ["F", "8h", 0, 0.0378, 0.7452], ["F", "16j", 0.191, 0.1181, 0.0447]], "relaxed_in": "r²SCAN+U (U = 3 eV on Cu)", "before_relaxation": {"source": "a guess, made by putting other elements into another crystal's structure, and relaxing or resizing it with learned potentials", "space_group": "Imma", "cell": {"a": 7.057, "b": 11.196, "c": 6.842}, "sites": [["Cu", "4c", 0.25, 0.25, 0.25], ["Sb", "4a", 0, 0, 0], ["F", "4e", 0, 0.25, 0.3174], ["F", "8h", 0, 0.0275, 0.7308], ["F", "16j", 0.1922, 0.1204, 0.0338]]}}, "values": {"formation_energy_eV_per_atom": -2.29, "energy_above_hull_meV_per_atom": 0, "band_gap_eV": 3.39, "gap_is_direct": false, "least_direct_gap_eV": 3.42, "density_g_per_cm3": 3.75, "volume_Å3_per_atom": 15.65, "magnetic_order": "antiferromagnetic", "kind_of_order_is_decided_in_this_method": true, "net_moment_μB_per_formula_unit": 0.0, "formation_energy_with_spin_orbit_eV_per_atom": -2.285, "band_gap_with_spin_orbit_eV": 3.38, "dimensions_of_bonding": 3, "is_polar": false, "nearest_neighbours_Å": {"Cu–F": 1.85, "Sb–F": 1.86}, "neighbours": {"Cu": "6 F (2 at 1.85 and 4 at 2.12 Å, the nearest two 180° apart) [CuF₆ octahedron, uneven bonds]", "Sb": "6 F (2 at 1.86 and 4 at 1.92 Å) [SbF₆ octahedron]", "F1": "2 Cu at 1.85 Å (144° apart)", "F2": "1 Sb at 1.86 Å", "F3": "1 Sb at 1.92 Å and 1 Cu at 2.12 Å (Sb–F–Cu 137°)"}, "shortest_distances_of_other_pairs_Å": {"Cu–Cu": 3.52, "Cu–Sb": 3.76}, "lowest_mixture_of_other_formulas": [{"formula": "CuSb2F12", "space_group": "P-1", "share_of_atoms": 0.833, "formation_energy_eV_per_atom": -2.357, "structure_is_by_analogy": true}, {"formula": "CuF2", "space_group": "P2_1/c", "share_of_atoms": 0.167, "formation_energy_eV_per_atom": -1.878, "structure_is_from": "the Materials Project"}], "energy_above_that_mixture_meV_per_atom": -13}, "notes_on_the_results": {"notes": ["Occupations of the d shells' natural orbitals, out of 1 for each spin, with U = 3 eV on Cu: Cu, majority 1.00, 0.99 × 3, 0.98 and minority 1.00 × 2, 0.99 × 2, 0.18.", "The electrons with a U may settle in several states, and this is the lowest that a search found in this cell.", "The band gap is indirect, from Γ to the zone-boundary point k = (0.5, 0, 0.5). The least direct gap lies at the zone-boundary point k = (0.5, 0, 0.5). Here k is in the reciprocal axes of the conventional cell."]}, "run_times": {"relaxation_and_ground_state": ["The learned potential PET-MAD, first guess at the structure, which DFT may not use (18 atoms): 12 s on 4 vCPUs (Intel Xeon).", "r²SCAN+U single point, 11 runs: from 7 s (18 atoms, 32 k-points, light settings) to 35 s (36 atoms, 16 k-points, spin-polarised, light settings) on 4 vCPUs (AMD EPYC), summing to 3.5 min.", "r²SCAN+U single point, 7 runs (spin-polarised): from 11 s (36 atoms, 24 k-points, light settings) to 23 s (72 atoms, 8 k-points, light settings) on 16 vCPUs (AMD EPYC), summing to 2.1 min.", "r²SCAN+U search for the lowest filling of the orbitals, 2 runs (18 atoms, spin-polarised, light settings): 16 s (2×2×2 k-mesh) and 31 s (16 k-points) on 4 vCPUs (AMD EPYC).", "r²SCAN+U relaxation (18 atoms, 32 k-points, spin-polarised, 8 steps): 18 s on 16 vCPUs (AMD EPYC).", "r²SCAN+U single point with band energies, 4 runs (18 atoms, spin-polarised): from 12 s (3×3×3 k-mesh, bands at 16 k-points) to 35 s (128 k-points, bands at 97 k-points) on 16 vCPUs (AMD EPYC), summing to 96 s.", "r²SCAN+U+SOC single point with band energies (18 atoms, 3×3×3 k-mesh, bands at 16 k-points): 63 s on 16 vCPUs (AMD EPYC).", "Together these used 98 vCPU-minutes."]}}